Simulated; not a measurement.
{"formula": "Cu3N", "space_group": "Pm-3m", "property": "relaxed structure and ground state", "method": {"name": "BEEF-vdW", "program": "VASP 6.6.1", "in_general": "The crystal is relaxed with density functional theory in VASP, a plane-wave PAW code, using BEEF-vdW, a nonlocal van der Waals functional that was trained on molecules, solids and surfaces, with spin. DFT starts from a learned potential's guess (PET-MAD or PET-OMat) where that lies near the starting structure, and from the starting structure too where the guess goes far. A few collinear magnetic orders are tried wherever a moment survives, and the relaxation keeps the starting symmetry unless such an order lowers it. All this is at 0 K, for perfectly ordered crystals, without zero-point energy, spin–orbit coupling or a Hubbard U. VASP gives the energies, forces and stresses, and our own optimiser moves the atoms and the cell, with the stress corrected for the finite cutoff."}, "structure": {"cell": {"a": 3.862}, "sites": [["Cu", "3c", 0, 0.5, 0.5], ["N", "1b", 0.5, 0.5, 0.5]], "relaxed_in": "BEEF-vdW", "starting_structure": "a measured one from the Crystallography Open Database", "before_relaxation": {"space_group": "Pm-3m", "cell": {"a": 3.814}, "sites": [["Cu", "3c", 0, 0.5, 0.5], ["N", "1b", 0.5, 0.5, 0.5]]}}, "values": {"volume_Å3_per_atom": 14.4, "density_g_per_cm3": 5.9, "formation_energy_eV_per_atom": 0.319, "band_gap_eV": 0.49, "least_direct_gap_eV": 1.01, "magnetic_order": "none"}, "measured": ["Measured at an unlisted temperature: a = 3.814 Å (Zachwieja and Jacobs, Journal of the Less-Common Metals 161, 175, 1990; COD 1536894). The relaxed volume is 3.8% larger."], "notes_on_the_results": {"notes": ["Relaxed Cu₃N: space group Pm-3m, 4 atoms in the primitive cell, 14.40 Å³ per atom, 5.90 g/cm³", "Neighbours: Cu has 2 N at 1.93 Å (180° apart) and 8 Cu at 2.73 Å. N has 6 Cu at 1.93 Å [NCu₆ octahedron].", "Formation energy: 0.319 eV per atom, from fcc Cu (space group Fm-3m) and N₂ molecules.", "Magnetism: no moments survive from a start with parallel spins.", "Band gap (BEEF-vdW): 0.49 eV, indirect, from R to M. The least direct gap is 1.01 eV, at a point near k = (0.5, 0.5, 0.23). Here k is in the reciprocal axes of the conventional cell."]}, "run_times": {"this_calculation": ["VASP, BEEF-vdW single point, 2 runs (4 atoms): 17 s (500 k-points) and 20 s (5×5×5 k-mesh, spin-polarised, light settings) on 16 vCPUs (AMD EPYC).", "The learned potential PET-OMat, finite-difference Hessian to precondition DFT's relaxation (4 atoms): 7 s on 4 vCPUs (Intel Xeon).", "VASP, BEEF-vdW relaxation (4 atoms, 5×5×5 k-mesh, 3 steps): 2.3 min on 16 vCPUs (AMD EPYC).", "VASP, BEEF-vdW single point with band energies (4 atoms, 500 k-points, bands at 99 k-points): 27 s on 16 vCPUs (AMD EPYC).", "Together these used 54 vCPU-minutes."]}}